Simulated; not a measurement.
{"material": "amorphous SiO₂/largely crystalline HfO₂ with an oxide layer of 75% Lu and 25% Ge", "family": "dipole layers between amorphous silica and largely crystalline hafnia", "design": {"dopant": "Ge", "codopant": "Lu", "share": 75}, "added_cations_1e14_per_cm2": {"Ge": 1.81, "Lu": 5.44}, "method": "Learned potentials made this structure. NEP89 quenched the two films, and PET-MAD relaxed them, and then, with every mass set to 25 u, melted the middle of the stack at 5000 K, held it at 3200 K for 4.5 ps, cooled it to 1400 K in 9 ps and then to 100 K, and relaxed it. r²SCAN in our DFT code at 500 eV (PAW, Γ point, dipole correction) then relaxed it for up to 12 steps, towards 0.12 eV/Å. Atoms tagged 0 stayed where the potentials put them, and those tagged 2 moved as one body. The undoped stacks' and crystalline oxides' values were calculated beforehand in our DFT code, with the same PAW files. A threshold shift is the vacuum step of a blank, which is the same stack with a layer of HfO₂, less this stack's.", "check_against_measurements": {"summary": "This method missed its check against measured shifts twice. At first, against the stack with no layer, only three of La, Al, Y, Mg and Sc had the right sign, where four were asked. The blank was brought in after that, and Ti, Ta, Sr and three lanthanides were tried, the last with Y standing in for them in the melt. Differences between layers were then 0.32 V off (root mean square), where 0.25 was allowed and predicting no change gives 0.44. Against the blank, ten of the 11 shifts were too negative, and two of the three measured as positive weren't reproduced. The most negative shift was about twice the largest reported for it, and for the four new elements with negative measured shifts, differences were no better than predicting none. So the check supports a large change's direction, and not its size. Most measured doses are unknown, and two values are inferred from abstracts. The other elements, and the gap, thickness and energy, are unchecked.", "properties": {"threshold shift": {"bar": "missed, with differences between layers 0.32 V off, where 0.25 was allowed and predicting no change gives 0.44, and two of three measured positive shifts not reproduced", "least_change_taken_as_resolved": "0.75 V"}}}, "limits": "There is no silicon channel, gate metal or fixed charge, and the layer was put at the interface by hand. The potentials have no explicit long-range electrostatics. PET-MAD's energies favour large dipoles more than r²SCAN's do, so it probably exaggerates differences between layers. The slab's free faces can set its gap. The melt's height is fixed by an assumed volume for each oxide, which the added thickness mostly repeats.", "zero_of_the_shifts": "The blank only adds HfO₂ to HfO₂, which should shift nothing, yet its vacuum step lies 0.26 ± 0.05 V from that of the stack with no layer, for an unknown cause. So the zero of these shifts is unsure by about that much, and those from the blank were mostly more negative than the measured ones. This layer's mean shift is negative from the blank and positive from the stack with no layer, so the calculation doesn't show which way it moves a threshold.", "cells": 127, "threshold_shift_V": {"mean": -0.256, "standard_error": 0.082}, "added_thickness_angstrom": {"mean": 2.485, "standard_error": 0.025}, "slab_gap_r2SCAN_plus_HSE06_opening_eV": {"mean": 4.777, "standard_error": 0.062}, "energy_per_cation_from_crystalline_oxide_eV": {"mean": 0.191, "standard_error": 0.032}, "single_cells_shifts_V": [-1.95, -0.79, -0.34, -1.05, 0.01, 0.01, -0.32, -0.87, 0.52, -0.21, 0.49, -1.24, -0.67, -0.22, 0.1, 0.04, -0.02, -0.22, -0.29, 0.89, -0.83, 0.16, -0.84, 0.41, -1.09, -0.44, 1.36, 0.03, -0.34, -0.21, -0.01, -1.16, -1.57, -0.96, -0.21, 0.58, 0.77, -0.26, -0.88, 0.2, 0.38, -1.05, -1.39, -0.67, -1.46, 0.72, 0.12, 0.81, -1.73, -0.65, -1.52, -0.57, 1.11, 0.9, 1.02, 1.36, -0.16, -1.14, 0.45, -1.53, 0.25, -0.45, 0.56, 0.39, -2.15, -0.62, -0.3, -0.25, -0.0, 0.33, 1.05, 1.06, 1.19, -0.9, -1.14, -0.31, -1.31, -1.95, 0.18, -0.61, 0.21, -0.75, -0.48, -0.46, -0.03, 0.8, -0.9, -1.16, -0.59, 0.37, 0.25, 2.68, -0.54, 0.15, -0.02, -1.25, 0.71, -0.43, -1.55, -1.29, 0.78, 0.94, 1.8, 1.46, -0.59, -0.75, -0.53, -0.16, -0.52, 1.02, -0.23, -1.92, -1.11, 0.08, 0.75, 0.19, -1.74, -2.96, -0.14, 0.52, 0.22, -0.83, 0.67, 0.53, -0.84, -2.18, -1.26], "report": "Means over 127 cells, each ± its standard error. Learned potentials melted, quenched and relaxed them, and r²SCAN relaxed their middles further.\nLeft out: 1 because the gap was under 0.2 eV.\nThreshold shift from the blank: −0.26 ± 0.08 V. Single cells scatter by 0.92 V, with quartiles of −0.86, −0.23 and +0.37 V.\nThat is a dipole of −0.09 ± 0.03 D for each added cation, counted positive where the hafnia's side is positive.\nFrom the stack with no layer, the shift would be +0.01 ± 0.08 V. The check against measurements didn't settle which zero is better. The two zeros give opposite signs here.\nFormal ionic charges on the same atoms, with no electronic screening, would give −0.32 ± 0.31 V from the blank.\nIn 4 of the cells, HSE06 at fixed atoms moves the shift by −0.03 ± 0.01 V. That isn't included.\nNo measured shift was compared for Ge.\nNo measured shift was compared for Lu.\nGe: effective coordination number 4.1, with Ge–O bonds of 1.77 Å. Of its oxygens, 28% also bind Si and 54% Hf. Its depths have a standard deviation of 1.8 Å.\nLu: effective coordination number 5.1, with Lu–O bonds of 2.20 Å. Of its oxygens, 46% also bind Si and 55% Hf. Its depths have a standard deviation of 1.9 Å.\nAgainst the stack with no layer, Si–O–Si bridges change by −2.8 ± 0.2 a cell, and oxygens on just one Si by +5.7 ± 0.4. Against the blank, whose HfO₂ itself opens about two bridges, they change by −0.8 ± 0.2 and +1.7 ± 0.4.\nThickness added to the stack with no layer: +2.49 ± 0.03 Å. The melt was held 2.54 Å taller, by an assumed 35.0 Å³ for each added cation with its oxygen, so this thickness mostly repeats an input.\nGap of the whole slab: 4.78 ± 0.06 eV, against 5.09 in the blank. It is r²SCAN's mean of 3.74 eV, plus the 1.04 eV that HSE06 adds in 4 of the cells.\nIn r²SCAN the highest filled state lies 91% on O, with 21% in the two unmelted outer layers. In r²SCAN the lowest empty state lies 49% on O, 38% on Hf, 6% on Ge, with 49% in the two unmelted outer layers. A state's shares are as our DFT code divides it among the atoms, and another division would give other shares.\nEnergy to take in a cation from GeO₂ (space group 136, relaxed in r²SCAN in VASP) and Lu₂O₃ (space group 206, relaxed in r²SCAN in VASP): +0.19 ± 0.03 eV. It includes what the fast quench leaves in the glass.\nr²SCAN's root mean square force on the melted atoms was 0.21 eV/Å before it relaxed them. The largest force left in a cell has a median of 0.10 eV/Å, and is at most 2.31.", "run_times": ["melt and quench of 2 cells with the learned potential PET-MAD, 64 runs (165 atoms): 2,014 to 6,081 s each on 4 vCPUs (AMD EPYC, Intel Xeon).", "r²SCAN relaxation in our DFT code, 128 runs (165 atoms): 111 to 1,196 s each on 16 vCPUs (AMD EPYC, Intel Xeon).", "HSE06 single point in our DFT code, 4 runs (165 atoms): 721 to 975 s each on 16 vCPUs (AMD EPYC, Intel Xeon)."]}